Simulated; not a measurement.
{"formula": "Na3Li2AgCl6", "space_group": "C2/m", "property": "band gap", "method": {"name": "HSE06, without phonons or spin–orbit coupling, but for the values that name the coupling", "program": "dft"}, "notes": ["Coordinates of k are in the reciprocal axes of the conventional cell."], "structure": {"cell": {"a": 6.689, "b": 11.58, "c": 6.67, "beta": 109.63}, "sites": [["Na", "2a", 0, 0, 0], ["Na", "4g", 0, 0.3374, 0], ["Li", "4h", 0, 0.169, 0.5], ["Ag", "2d", 0, 0.5, 0.5], ["Cl", "4i", 0.2326, 0, 0.7374], ["Cl", "8j", 0.2521, 0.3267, 0.7359]], "relaxed_in": "r²SCAN", "starting_structure": "a calculated one from the Alexandria database"}, "values": {"band_gap_eV": 4.97, "gap_type": "indirect", "valence_top_at": "zone-boundary point k = (0, 1, 0)", "conduction_bottom_at": "Γ", "least_direct_gap_eV": 5.09, "least_direct_gap_at": "Γ", "band_gap_with_spin_orbit_eV": 4.94}, "ground_state": {"method": "r²SCAN", "program": "dft", "energy_above_hull_meV_per_atom": 17, "band_gap_eV": 4.07, "magnetic_order": "none"}, "notes_on_the_results": {"notes": ["The gap with spin–orbit coupling is HSE06's, less the 0.03 eV that the coupling takes from the gap in r²SCAN on this structure."], "on_the_method": {"known_error": "In our tests on ten ionic halides to which it gave 4 to 6 eV, HSE06 was 1.1 to 2.6 eV narrower than the measured band gap."}}, "run_times": {"this_property": ["HSE06 single point with band energies (12 atoms, 3×3×3 k-mesh, bands at 5 k-points): 12 s on 16 vCPUs (Intel Xeon).", "r²SCAN+SOC single point with band energies (12 atoms, 36 k-points, with a search for the band edges over many further k-points): 11 s on 16 vCPUs (Intel Xeon).", "Together these used 6.1 vCPU-minutes.", "Of these, the runs added for a study of the band edges with spin–orbit coupling (methods run: r²SCAN+SOC) used 2.9 vCPU-minutes.", "A calculation may also rest on runs that weren't added for it."]}}